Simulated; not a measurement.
{"formula": "MnCoRhGa", "space_group": "F-43m", "property": "orbital make-up of the electronic states", "method": {"name": "r²SCAN, with Löwdin's projections of the states", "program": "our DFT code", "known_error": "In our tests on 61 crystals, our DFT code and VASP agreed within 0.05 eV on a centre and 1 point on a share nine times in ten, but another choice of orbitals often changes a share by 10 to 60% of itself, and typically moves a centre by 0.1 eV, or by 0.3 for an early metal's d and 0.7 for a metal's p."}, "notes": ["Our DFT code projects the states on free atoms' orbitals, made orthogonal by Löwdin's method, and our own script averages over energy, so counts and shares are approximate.", "A shell's centre is the mean energy of the middle 80% of its filled states, over all its element's atoms, and its marks are the means around their 10% and 90% points. Its count includes its share of the bonds, so a formally empty shell has one too.", "Energies are from the Fermi level, and states are counted down to −12 eV, or −17 for Ga 4s and Ga 4p. A shell may have gaps between its marks, so its centre is a mean and needn't be a level. Weight in a distant band can pull a mark far out, and the centre too.", "Densities of states are of both spins, and are converged to about 5%, except beside narrow peaks and in dips. Those at the Fermi level are averaged over about 0.1 eV, so beside a steep edge they take in its tail.", "The rest of the states lies in shells that aren't named, such as most elements' outer s, or in no orbital, as between the atoms. Most metals' empty p shells aren't projected on, so their neighbours' counts and shares take in part of that weight.", "The remaining notes are on the crystal's structure and ground state.", "r²SCAN puts the magnetic metals Cr, Fe and Co too low in energy beside many of their compounds, so one that has been made can seem unstable, most of all where that element is among its competing phases.", "r²SCAN can give a metal moments that are too large, or that the real one lacks, and can choose the wrong order."], "caution": "The crystal's structure or ground state is in some doubt; see the notes after the results.", "values": {"filled_shells": {"Mn 3d": {"electrons_per_atom": 5.6, "centre_eV": -2.6, "lower_mark_eV": -4.6, "upper_mark_eV": -0.9}, "Co 3d": {"electrons_per_atom": 7.9, "centre_eV": -1.85, "lower_mark_eV": -3.9, "upper_mark_eV": -0.7}, "Rh 4d": {"electrons_per_atom": 8.4, "centre_eV": -2.96, "lower_mark_eV": -5.0, "upper_mark_eV": -1.1}, "Ga 4s": {"electrons_per_atom": 1.2, "centre_eV": -7.46, "lower_mark_eV": -9.1, "upper_mark_eV": -2.7}, "Ga 4p": {"electrons_per_atom": 2.6, "centre_eV": -3.8, "lower_mark_eV": -6.1, "upper_mark_eV": -1.0}}, "states_at_the_fermi_level_per_eV_per_atom": 0.26, "mean_states_per_eV_per_atom_in_ranges_from_the_fermi_level": {"−1.5 to 0 eV": 1.15, "−0.3 to 0 eV": 0.42, "0 to 0.3 eV": 0.24, "0 to 1.5 eV": 0.37}, "shares_at_the_fermi_level_percent": {"Co 3d": 27, "Mn 3d": 25, "Rh 4d": 24, "Ga 4p": 14, "Ga 4s": 2, "the rest": 8}, "states_at_the_fermi_level_per_eV_per_atom_of_its_element": {"Mn 3d": 0.27, "Co 3d": 0.29, "Rh 4d": 0.25, "Ga 4s": 0.024, "Ga 4p": 0.14}}, "structure": {"cell": {"a": 5.902}, "sites": [["Mn", "4a", 0, 0, 0], ["Co", "4c", 0.25, 0.25, 0.25], ["Rh", "4d", 0.75, 0.75, 0.75], ["Ga", "4b", 0.5, 0.5, 0.5]], "relaxed_in": "r²SCAN", "starting_structure": "a calculated one from the Materials Cloud three-dimensional crystals database, as copied in the data set Massive Atomic Diversity"}, "ground_state": {"method": "r²SCAN", "program": "our DFT code", "energy_above_hull_meV_per_atom": 33, "magnetic_order": "antiferromagnetic"}, "notes_on_the_results": {"notes": ["Within 1.5 eV of the Fermi level the density of states, per eV and atom and averaged over about 0.1 eV, is highest (1.85) at the lower end of that range. Within 1.5 eV of the Fermi level it is lowest (0.24) at +0.15 eV.", "The remaining notes are on the crystal's structure and ground state.", "In its magnetic order, a distortion strains the crystal by up to 0.4% and shifts atoms by up to 0.04 Å, which is averaged out in the structure that is given."]}, "run_times": {"this_property": ["Our DFT code, r²SCAN single point with density of states (16 atoms, 10×10×10 k-mesh, 19×19×19 k-mesh for the density of states, spin-polarised): 7.9 min on 16 vCPUs (AMD EPYC)."]}}